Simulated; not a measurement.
{"formula": "AgCu3In4Te8", "space_group": "P1", "property": "electric field gradients and quadrupole couplings", "method": {"name": "r²SCAN+rVV10", "program": "dft", "known_error": "In our tests on 74 crystals, 83 quadrupole couplings of various elements lay typically 10% from the measured ones, and within 25% four times in five, though small ones can be far off."}, "notes": ["The gradients are for atoms at rest. Vzz is the tensor's principal value of largest size. A coupling is the size of eQVzz/h, for the isotope's tabulated quadrupole moment Q (Stone, IAEA, INDC(NDS)-0833, 2021). A site's number counts its element's sites in the structure's order.", "Spin–orbit coupling is left out, which can move the gradients at and beside In and Te. In our tests it moved some heavy elements' by next to nothing, and Bi's in Bi₂Se₃ by over half.", "The remaining notes are on the crystal's structure and ground state.", "The ground state's two gaps alone don't show whether spin–orbit coupling has inverted the bands.", "r²SCAN+rVV10 puts Cu's and Ag's filled d levels too high, so such a compound's gap is typically 0.6 to 1.1 eV too narrow, and can close.", "With spin–orbit coupling a gap in r²SCAN+rVV10 is usually too narrow, unless the bands are inverted, so it needn't be nearer the real one than the gap without."], "caution": "Some of these results are doubtful; see the notes after them.", "structure": {"cell": {"a": 6.255, "b": 7.669, "c": 11.719, "alpha": 77.33, "beta": 74.52, "gamma": 65.94}, "sites": [["Ag", "1a", 0, 0, 0], ["Cu", "1a", -0.002, 0.5024, 0.4978], ["Cu", "1a", 0.7463, 0.1274, 0.3798], ["Cu", "1a", 0.7517, 0.6254, 0.8675], ["In", "1a", 0.2471, 0.3764, 0.1273], ["In", "1a", 0.2506, 0.8768, 0.6197], ["In", "1a", 0.5002, 0.2561, 0.7444], ["In", "1a", 0.4981, 0.7466, 0.2529], ["Te", "1a", 0.0875, 0.813, 0.4357], ["Te", "1a", 0.1013, 0.3305, 0.9322], ["Te", "1a", 0.3682, 0.2085, 0.5452], ["Te", "1a", 0.4005, 0.6872, 0.0475], ["Te", "1a", 0.6386, 0.064, 0.1994], ["Te", "1a", 0.6573, 0.5658, 0.6828], ["Te", "1a", 0.8674, 0.9218, 0.8163], ["Te", "1a", 0.8731, 0.4206, 0.3301]], "relaxed_in": "r²SCAN+rVV10", "starting_structure": "a calculated one from the Materials Project"}, "values": {"sites": {"Ag": {"Vzz_1e21_V_per_m2": 0.28, "asymmetry": 0.89}, "Cu1": {"Vzz_1e21_V_per_m2": -0.09, "asymmetry": 0.63, "Vzz_axis": "at 25° to its shortest bond (to Te)", "isotope": "63Cu", "quadrupole_coupling_size_MHz": 0.481, "highest_NQR_line_MHz": 0.256}, "Cu2": {"Vzz_1e21_V_per_m2": -0.41, "asymmetry": 0.23, "Vzz_axis": "at 26° to its shortest bond (to Te)", "isotope": "63Cu", "quadrupole_coupling_size_MHz": 2.16, "highest_NQR_line_MHz": 1.09}, "Cu3": {"Vzz_1e21_V_per_m2": 0.59, "asymmetry": 0.79, "Vzz_axis": "at 53° to its shortest bond (to Te)", "isotope": "63Cu", "quadrupole_coupling_size_MHz": 3.16, "highest_NQR_line_MHz": 1.74}, "In1": {"Vzz_1e21_V_per_m2": 2.06, "asymmetry": 0.61, "isotope": "115In", "quadrupole_coupling_size_MHz": 38.4, "highest_NQR_line_MHz": 6.2}, "In2": {"Vzz_1e21_V_per_m2": -0.99, "asymmetry": 0.45, "isotope": "115In", "quadrupole_coupling_size_MHz": 18.5, "highest_NQR_line_MHz": 3.04}, "In3": {"Vzz_1e21_V_per_m2": -0.52, "asymmetry": 0.19, "isotope": "115In", "quadrupole_coupling_size_MHz": 9.61, "highest_NQR_line_MHz": 1.6}, "In4": {"Vzz_1e21_V_per_m2": -0.74, "asymmetry": 0.12, "isotope": "115In", "quadrupole_coupling_size_MHz": 13.8, "highest_NQR_line_MHz": 2.3}, "Te1": {"Vzz_1e21_V_per_m2": -24.2, "asymmetry": 0.48}, "Te2": {"Vzz_1e21_V_per_m2": -25.2, "asymmetry": 0.73}, "Te3": {"Vzz_1e21_V_per_m2": -24.2, "asymmetry": 0.67}, "Te4": {"Vzz_1e21_V_per_m2": -25.1, "asymmetry": 0.54}, "Te5": {"Vzz_1e21_V_per_m2": -24.6, "asymmetry": 0.61}, "Te6": {"Vzz_1e21_V_per_m2": -24.5, "asymmetry": 0.6}, "Te7": {"Vzz_1e21_V_per_m2": -24.9, "asymmetry": 0.64}, "Te8": {"Vzz_1e21_V_per_m2": -24.4, "asymmetry": 0.57}}}, "ground_state": {"method": "r²SCAN+rVV10", "program": "dft", "energy_above_hull_meV_per_atom": 2, "magnetic_order": "none"}, "notes_on_the_results": {"notes": ["By Löwdin's projections, Cu1's d orbitals hold 9.84 electrons, and dxy + dx²−y² − (dxz + dyz)/2 − dz² is +0.01, with z along the axis of Vzz; Cu2's d orbitals hold 9.84 electrons, and dxy + dx²−y² − (dxz + dyz)/2 − dz² is 0.00, with z along the axis of Vzz; Cu3's d orbitals hold 9.84 electrons, and dxy + dx²−y² − (dxz + dyz)/2 − dz² is +0.01, with z along the axis of Vzz. These counts move charge from anions to cations, so they compare only between sites with like neighbours, and to about 0.03 electron. A positive imbalance makes Vzz more positive, but uneven p orbitals, which aren't counted, often outweigh it.", "Where the asymmetry is near 1, Vzz's sign and axis say little."]}, "run_times": {"this_property": ["r²SCAN+rVV10 single point with electric field gradients (16 atoms, 90 k-points): 48 s on 16 vCPUs (AMD EPYC).", "r²SCAN+rVV10 single point (16 atoms, 90 k-points): 60 s on 16 vCPUs (Intel Xeon).", "Together these used 29 vCPU-minutes."]}}